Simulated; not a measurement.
{"formula": "Ca4BiAsO", "space_group": "I4mm", "property": "spin–orbit splittings at the band edges", "method": {"name": "r²SCAN with spin–orbit coupling", "program": "dft", "known_error": "In our tests on 11 semiconductors with no atom heavier than tellurium, r²SCAN's split-off energies were typically 5% under the measured ones (in Carrier and Wei, arXiv:cond-mat/0403409), while its gaps are usually too narrow, and its spin splittings have had only one test against measurement (Sakano et al., arXiv:1205.3005)."}, "notes": ["The bands, and so the gap, were made self-consistent with spin–orbit coupling, with no atom moved.", "Coordinates of k are in the reciprocal axes of the conventional cell.", "The remaining notes are on the crystal's structure and ground state.", "Without spin–orbit coupling, the gap in r²SCAN of a compound of Pb, Bi or Po can be far wider than the real one, as it is in PbTe and Bi₂Te₃.", "With spin–orbit coupling a gap in r²SCAN is usually too narrow, so it needn't be nearer the real one than the gap without."], "caution": "Some of these results are doubtful; see the notes after them.", "structure": {"cell": {"a": 4.613, "c": 16.346}, "sites": [["Ca", "2a", 0, 0, 0], ["Ca", "2a", 0, 0, 0.348], ["Ca", "4b", 0, 0.5, 0.1556], ["Bi", "2a", 0, 0, 0.8023], ["As", "2a", 0, 0, 0.5283], ["O", "2a", 0, 0, 0.142]], "relaxed_in": "r²SCAN", "starting_structure": "a calculated one from the Open Quantum Materials Database"}, "values": {"r²SCAN_gap_without_the_coupling_eV": 1.45, "r²SCAN_gap_with_the_coupling_eV": 1.05, "valence_top_at": "Γ", "conduction_bottom_at": "zone-boundary point k = (0, 0, 1)", "valence_spin_splitting_meV": 0, "valence_spin_splitting_coefficient_α_eV_Å": "under 0.05", "conduction_spin_splitting_meV": 0, "conduction_spin_splitting_coefficient_α_eV_Å": "under 0.05"}, "ground_state": {"method": "r²SCAN", "program": "dft", "energy_above_hull_meV_per_atom": 2, "magnetic_order": "none"}, "notes_on_the_results": {"notes": ["Without the coupling, the valence edge at Γ has three levels within 336 meV. With it, the second pair of levels there lies 314 meV lower than the first, and the third 1.05 eV lower. The closest fit to one threefold level has a split-off energy of 845 meV. That doesn't count as a value, since levels so far apart may be unrelated, and fit by chance.", "Without the coupling, the conduction edge isn't a threefold level that lies clear of the other bands, so it gets no split-off energy.", "Spins at the valence edge: the band's two branches lie within 1 meV of each other. Near Γ they have no splitting that is linear in k, or one with a coefficient under 0.05 eV Å. The fit gives about 0.006, which is too small to be resolved here.", "Spins at the conduction edge: the band's two branches lie within 1 meV of each other. Near the zone-boundary point k = (0, 0, 1) they have no splitting that is linear in k, or one with a coefficient under 0.05 eV Å. The fit gives about 0.012, which is too small to be resolved here."]}, "run_times": {"this_property": ["r²SCAN+SOC single point with band energies (7 atoms, 75 k-points, with a search for the band edges over many further k-points): 20 s on 16 vCPUs (AMD EPYC)."]}}